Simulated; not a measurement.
{"formula": "MgF2", "space_group": "Pbcn", "property": "vacancy", "of": {"defect": "F vacancy", "charge": 0}, "method": {"name": "r²SCAN supercell, relaxed in a fixed cell", "program": "dft", "known_error": "In 25 pure metals the vacancy's energy was 0.3 eV from the measured one on average and up to 1.1 eV off, and five vacancies other than O's in compounds with a gap were 0.2 to 1.1 eV too low; no alloy or metallic compound was checked, and of magnetic compounds only two oxides, whose O vacancies were 0.3 and 0.9 eV too high."}, "notes": ["It is in a supercell of 96 atoms that repeats every 10.7 Å.", "In the compound the chemical potential of F is at most its element's, and wherever it is lower, the vacancy costs less by as much.", "Only the neutral defect was calculated, though in a crystal with a gap a charged one may cost less.", "The remaining notes are on the crystal's structure and ground state.", "The gap of a halide in r²SCAN is typically 25 to 35% too narrow, by our tests."], "structure": {"cell": {"a": 4.582, "b": 5.554, "c": 5.045}, "sites": [["Mg", "4c", 0, 0.1565, 0.25], ["F", "8d", 0.2297, 0.1151, 0.5822]], "relaxed_in": "r²SCAN", "starting_structure": "a calculated one from the Materials Cloud three-dimensional crystals database, as copied in the data set Massive Atomic Diversity"}, "values": {"formation_energy_with_its_atom_put_in_its_element_eV": 7.29, "the_same_with_no_atom_moved_eV": 7.3, "element_as": "F₂ molecules", "change_of_net_moment_muB": 1.0}, "ground_state": {"method": "r²SCAN", "program": "dft", "energy_above_hull_meV_per_atom": 7, "magnetic_order": "none"}, "notes_on_the_results": {"notes": ["Relaxing moves the nearest atoms: 3 Mg by under 0.01 Å on average.", "The crystal's gap in r²SCAN is 8.27 eV, and the vacancy leaves 1.0 electrons in it, about 5.7 eV above the valence band, and 1.0 empty states in it, about 7.6 eV above the valence band.", "A learned potential (PET-OMat) gave DFT its first guess, and found no other low minimum by pushing the atoms around this vacancy.", "The remaining notes are on the crystal's structure and ground state.", "The crystal lies 7 meV per atom above another structure of this formula, one from the Materials Project in space group P4_2/mnm."]}, "run_times": {"this_property": ["The learned potential PET-OMat, relaxations of a supercell with a vacancy (95 atoms, 1 defect position): 33 s on 16 vCPUs (Intel Xeon).", "r²SCAN relaxation in a fixed cell, 3 runs (9 k-points): from 39 s (96 atoms, 4 steps) to 79 s (95 atoms, spin-polarised, 4 steps) on 16 vCPUs (AMD EPYC), summing to 2.8 min.", "r²SCAN single point, 4 runs (95 atoms, spin-polarised): from 46 s (9 k-points) to 92 s (16 k-points) on 16 vCPUs (AMD EPYC), summing to 4.0 min.", "r²SCAN single point, 2 runs (12 atoms): 7 s (72 k-points) and 9 s (128 k-points) on 4 vCPUs (AMD EPYC).", "Together these used 2.0 vCPU-hours.", "Its runs, timed or not, include those on the perfect crystal, but not any shared ones behind its element's energy."]}}